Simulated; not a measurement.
{"formula": "La2Pd4InP3", "space_group": "P-4m2", "property": "optical response and colour of a metal", "method": {"name": "r²SCAN", "program": "dft", "known_error": "In our tests on 21 metals, its reflectance near 633 nm missed the measured one by 4 percentage points in the median, but by 19 to 28 in copper, TiN and AuAl₂, and in an earlier test by 38 in VN."}, "notes": ["The spectrum is that of independent particles, without local fields or spin–orbit coupling. The free electrons' damping isn't calculated, but taken as 0.1 eV. The transitions between bands are smeared by 0.1 eV, and their lifetimes, which would smooth peaks and dips, are left out.", "A reflectance is a flat surface's at normal incidence, and the colour is that of its mirror reflection in daylight. They and ε are means over polarisations. The film is free-standing and has that mean ε, and the sunlight is AM1.5G. The sphere is far smaller than the wavelength, and a value for a range is a mean over photon energy. The dip is the lowest clear local minimum from 390 to 750 nm, and its place is only rough.", "r²SCAN misplaces the f levels of La, so the transitions from or to them are unreliable.", "The lowest plasmon is taken as the first energy at which ε₁ rises through zero with an ε₂ under 2, or under 5 if that zero is sharp. The strongest peak of energy loss can lie far higher. Over 8 eV ε₁ often grazes zero, so the plasmon can be many eV wide, and another zero could have counted. Its energy hasn't been tested against measurement."], "values": {"unscreened_plasma_energy_of_free_electrons_eV": 3.18, "least_unscreened_plasma_energy_over_polarisations_eV": 2.34, "polarisation_of_plasmon_and_onset": "across c", "lowest_plasmon_eV": 14.0, "interband_onset_eV": null, "reflectance_percent": {"450 nm": 42, "550 nm": 46, "633 nm": 43, "650 nm": 43}, "permittivity_at_633_nm": {"ε1": 4.9, "ε2": 14}, "dip_in_reflectance": {"wavelength_nm": 650, "reflectance_percent": 43}, "interband_ε2": {"0.5 eV": 78, "0.75 eV": 35, "1 eV": 23, "1.25 eV": 16, "1.5 eV": 12, "2 eV": 14, "3 eV": 11, "5 eV": 8.4}, "colour_CIELAB": {"L*": 73, "a*": -5, "b*": 3, "C*": 5}, "sunlight_absorbed_by_an_opaque_piece_percent": 50, "daylight_through_a_10_nm_film_percent": 29, "width_of_hyperbolic_range_eV": 0.0, "absorption_of_a_small_sphere_in_water_um2_per_um3": {"400 to 700 nm": 17, "700 to 1350 nm": 7.8}, "mean_interband_ε2_from_800_to_2500_nm": 29}, "structure": {"cell": {"a": 4.19, "c": 10.819}, "sites": [["La", "2g", 0, 0.5, 0.2302], ["Pd", "1a", 0, 0, 0], ["Pd", "1b", 0.5, 0.5, 0], ["Pd", "2g", 0, 0.5, 0.6525], ["In", "1c", 0.5, 0.5, 0.5], ["P", "1d", 0, 0, 0.5], ["P", "2g", 0, 0.5, 0.8714]], "relaxed_in": "r²SCAN", "starting_structure": "a calculated one from the Alexandria database"}, "ground_state": {"method": "r²SCAN", "program": "dft", "energy_above_hull_meV_per_atom": 118, "magnetic_order": "none"}, "notes_on_the_results": {"notes": ["The free electrons' plasma energy is 3.18 eV (3.5 across c and 2.3 along c). The plasmon is given for light polarised across c, where the crystal conducts best. That polarisation's ε₁ first rises through zero at 1.42 eV, but with an ε₂ of 13 that is too damped to count as a plasmon. The lowest zero that is sharp, or has little loss, is the plasmon at 14.00 eV.", "Up to 8 eV, the mean ε₂ of the transitions between bands has a local peak of 79 at 0.5 eV. For light polarised across c, the ε₂ of the transitions between bands is already over 1 at 0.3 eV, the lowest energy that is looked at, so no onset is given. A clear window, in which it stays under 1 just above the plasmon, is looked for only where the plasmon lies under 5 eV.", "Between 0.5 and 5 eV, a small sphere of it in water absorbs with its most prominent peak at 1.40 eV, where its cross-section for each volume is 11 μm² per μm³ and ε is −0.58 + 13i for the polarisation that absorbs most. By 5 eV that cross-section has risen further, to 48. The sphere's plasmon needs ε₁ near −3.5 and a small ε₂.", "From 4.94 eV to 6.15 eV, ε₁ is negative for one polarisation and positive for another, and that is the widest of several such stretches. But to count as hyperbolic it has to be larger in size than ε₂ in both, and no such range is 0.05 eV wide. Within that stretch it comes nearest at 5.64 eV, where ε is 1.1 + 7.2i across c and −1.5 + 7.6i along c."]}, "run_times": {"this_property": ["r²SCAN single point with independent-particle optics (10 atoms, 324 k-points, 162-point k-mesh for the optics, 163 bands, k·p interpolation between the k-points): 2.1 min on 4 vCPUs (Intel Xeon)."]}}